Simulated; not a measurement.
{"formula": "Sc2MoAg", "space_group": "P4/mmm", "property": "magnetic ground state among collinear orders", "method": {"name": "r²SCAN", "program": "dft", "known_error": "On metals with no moment on V to Ni or in an f shell in our tests, it told rightly whether a magnet has a net moment or is an antiferromagnet in 4 of 7, gave moments to 7 of 18 that have no magnetic order, and made weak magnets' moments several times too large. Its competing phases and elements may have used any of our builds. Put on one zero, their energies agreed within 0.13 meV per atom in nine of ten, but about one magnetic run in fifty ended in another state."}, "notes": ["The moments are spins alone, and a site's is that within a sphere whose radius is about 0.4 of its atom's shortest bond.", "r²SCAN can give a metal moments that are too large, or that the real one lacks, and can choose the wrong order."], "caution": "Some of these results are doubtful; see the notes after them.", "structure": {"cell": {"a": 3.338, "c": 6.849}, "sites": [["Sc", "2g", 0, 0, 0.2331], ["Mo", "1c", 0.5, 0.5, 0], ["Ag", "1d", 0.5, 0.5, 0.5]], "relaxed_in": "r²SCAN", "starting_structure": "a calculated one from the Alexandria database"}, "values": {"magnetic_order": "antiferromagnetic", "kind_of_order_is_decided_in_this_method": true, "net_moment_μB_per_formula_unit": 0.0, "site_moments_μB": {"Mo": [0.58, -0.58]}, "list_of_orders": [{"order": "the ground state's order (spins opposed in half of the Mo–Mo pairs at 3.33 Å and all at 6.87 Å)", "energy_meV_per_magnetic_atom": -17.6}, {"order": "spins opposed in half of the Mo–Mo pairs at 3.33 Å and none at 6.87 Å", "energy_meV_per_magnetic_atom": -12.5}, {"order": "spins opposed in none of the Mo–Mo pairs at 3.33 Å and all at 6.87 Å (0.8 μB on Mo)", "energy_meV_per_magnetic_atom": -3.3}, {"order": "parallel spins", "energy_meV_per_magnetic_atom": 0}]}, "ground_state": {"method": "r²SCAN", "program": "dft", "energy_above_hull_meV_per_atom": 141}, "notes_on_the_results": {"notes": ["By their coarse meshes of k-points, the list's energies can be several meV off.", "Spins are opposed in half of the Mo–Mo pairs at 3.34 Å and in all at 4.72 Å. The spins form alternating (101) layers, 3.0 Å apart.", "This is the lowest state found from seven collinear starts. The list's distances and energies, per Mo, are from rougher runs with fewer k-points, on the structure relaxed from parallel spins. With the two compared states relaxed and with the full k-points, this state lies 14.5 meV per Mo below parallel spins. The list leaves out the state without moments, which lies at +7.9.", "In its magnetic order, a distortion strains the crystal by up to 0.5%, which is averaged out in the structure that is given."]}}